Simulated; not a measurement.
{"formula": "Cu2ZnSiSe2S2", "space_group": "C2", "property": "point defect", "of": {"defect": "Al on Si's site"}, "method": {"name": "HSE06 supercell at one k-point, with the atoms held where r²SCAN left them after a search in PBEsol, and corrected for its size", "program": "VASP 6.6.1, with our DFT code for the band gap and the permittivities, and pydefect 0.10.1 for the correction"}, "notes": ["Charges from +1 to −1 were calculated, in a supercell of 48 atoms whose images lie 10.1 Å apart. There, at one mean-value k-point, away from Γ, VASP relaxed eight defect structures with PBEsol, and then, with r²SCAN, the best at each charge that the defect held. A relaxation stops, often at its first step in the second functional, once it is predicted to gain under 4 meV more in the first or 8 meV in the second, and that gain is counted. One that runs out of steps may have up to 50 meV left. The size correction (after Kumagai and Oba) uses a static permittivity of 9.2 to 10.2 by axis.", "Only the nearest neighbours are listed, so longer bonds may be left out.", "The remaining notes are on the crystal's structure and ground state.", "r²SCAN puts Cu's and Ag's filled d levels too high, so such a compound's gap is typically 0.6 to 1.1 eV too narrow, and can close."], "caution": "Some of these results are doubtful; see the notes after them.", "values": {"host_band_gap_eV": 2.06, "stable_charges": [0, -1], "transition_levels": [{"charges": "0/-1", "above_valence_band_eV": null, "below_conduction_band_eV": null}]}, "structure": {"cell": {"a": 12.006, "b": 5.363, "c": 5.373, "beta": 116.04}, "sites": [["Cu", "4c", 0.2502, 0, 0.2811], ["Zn", "2a", 0, 0.4911, 0], ["Si", "2b", 0, 0.0148, 0.5], ["Se", "4c", 0.1277, 0.7682, 0.8631], ["S", "4c", 0.1204, 0.2381, 0.3859]], "relaxed_in": "r²SCAN", "starting_structure": "a calculated one from the Open Quantum Materials Database"}, "ground_state": {"method": "r²SCAN", "program": "our DFT code", "energy_above_hull_meV_per_atom": 10, "magnetic_order": "none"}, "notes_on_the_results": {"notes": ["VASP then ran HSE06 on two of the defect's structures and on the perfect cell, with the atoms held. Those are the states that were stable in r²SCAN or might become so, and the hybrid hasn't tested any other charge. The valence-band top is the perfect cell's highest level, moved by r²SCAN's step from its k-point to the true top, and the gap of 2.1 eV is HSE06's by our DFT code.", "A carrier is widely spread in the hybrid. In so small a cell its exchange with itself and the size correction then make its level too deep, so that isn't settled. In our tests such acceptors came out 0.15 to 0.35 eV deeper than measured.", "As the Fermi level rises through the gap, the defect's charge goes from 0 to −1. (0/−1) isn't settled, and came out 0.22 eV above the valence-band top and 1.83 eV below the conduction-band bottom. No positive state was found to be stable in the gap.", "Counting from the valence-band top, the study from r²SCAN's energies, in the same gap, has (0/−1) shallow, about 0.11 eV from the valence-band top by a hydrogen-like model.", "At a charge of −1, it has 2 S at 2.25 Å and 2 Se at 2.37 Å, where Si had 2 S at 2.16 Å and 2 Se at 2.30 Å. At a charge of 0, with one unpaired electron, it has 2 S at 2.26 Å and 2 Se at 2.38 Å, where Si had 2 S at 2.16 Å and 2 Se at 2.30 Å.", "At a charge of 0 a carrier has a wide orbital, which in so small a cell gains up to 0.14 eV too much by exchange with itself, so it may be bound that much less."], "on_the_method": {"known_error": "Only two deep acceptors' levels were checked, which were 0.06 and 0.13 eV deeper than measured."}}, "run_times": {"this_property": ["Our DFT code, r²SCAN single point (8 atoms, 60 k-points): 18 s on 4 vCPUs (AMD EPYC 7R13).", "Our DFT code, HSE06 single point with band energies (8 atoms, 5×5×5 k-mesh, bands at 2 k-points): 68 s on 16 vCPUs (AMD EPYC).", "Our DFT code, r²SCAN single point with band energies (8 atoms, 128 k-points, bands at 4 k-points): 18 s on 4 vCPUs (Intel Xeon 6975P-C).", "Our DFT code, r²SCAN DFPT Γ-point phonons, permittivity and Born charges with their ground state (8 atoms, 128 k-points, further k-points of its own for the field's response): 6 s on one H100 GPU.", "pydefect, finite-size charge corrections, 8 runs: 2 to 3 s each on 4 vCPUs (Intel Xeon), summing to 19 s.", "Its runs, timed or not, include those on the perfect crystal, and the semilocal search for the defect's structures."]}}